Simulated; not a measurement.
{"formula": "V2CrFe", "space_group": "P4/mmm", "property": "optical response and colour of a metal", "method": {"name": "r²SCAN", "program": "dft", "known_error": "In our tests on 21 metals, its reflectance near 633 nm missed the measured one by 4 percentage points in the median, but by 19 to 28 in copper, TiN and AuAl₂, and in an earlier test by 38 in VN."}, "notes": ["The spectrum is that of independent particles, without local fields or spin–orbit coupling. The free electrons' damping isn't calculated, but taken as 0.1 eV. The transitions between bands are smeared by 0.1 eV, and their lifetimes, which would smooth peaks and dips, are left out.", "A reflectance is a flat surface's at normal incidence, and the colour is that of its mirror reflection in daylight. They and ε are means over polarisations. The film is free-standing and has that mean ε, and the sunlight is AM1.5G. The sphere is far smaller than the wavelength, and a value for a range is a mean over photon energy. The dip is the lowest clear local minimum from 390 to 750 nm, and its place is only rough.", "These are the figures of the magnetic order that is given, and can change much with that order. The plasma energy and colour can be far off if the moments are false.", "The lowest plasmon is taken as the first energy at which ε₁ rises through zero with an ε₂ under 2, or under 5 if that zero is sharp. The strongest peak of energy loss can lie far higher. Over 8 eV ε₁ often grazes zero, so the plasmon can be many eV wide, and another zero could have counted. Its energy hasn't been tested against measurement.", "The remaining notes are on the crystal's structure and ground state.", "r²SCAN can give a metal moments that are too large, or that the real one lacks, and can choose the wrong order."], "values": {"unscreened_plasma_energy_of_free_electrons_eV": 4.8, "polarisation_of_plasmon_and_onset": "none, as they are those of the mean ε", "lowest_plasmon_eV": 10.52, "interband_onset_eV": null, "reflectance_percent": {"450 nm": 56, "550 nm": 55, "633 nm": 53, "650 nm": 53}, "permittivity_at_633_nm": {"ε1": 12, "ε2": 26}, "dip_in_reflectance": {"wavelength_nm": 690, "reflectance_percent": 52}, "interband_ε2": {"0.5 eV": 32, "0.75 eV": 36, "1 eV": 33, "1.25 eV": 28, "1.5 eV": 25, "2 eV": 26, "3 eV": 25, "5 eV": 11}, "colour_CIELAB": {"L*": 79, "a*": 0, "b*": -1, "C*": 1}, "sunlight_absorbed_by_an_opaque_piece_percent": 43, "daylight_through_a_10_nm_film_percent": 16, "width_of_hyperbolic_range_eV": 0.0, "absorption_of_a_small_sphere_in_water_um2_per_um3": {"400 to 700 nm": 8.7, "700 to 1350 nm": 4.6}, "mean_interband_ε2_from_800_to_2500_nm": 31}, "structure": {"cell": {"a": 4.136, "c": 2.962}, "sites": [["V", "2e", 0, 0.5, 0.5], ["Cr", "1a", 0, 0, 0], ["Fe", "1c", 0.5, 0.5, 0]], "relaxed_in": "r²SCAN", "starting_structure": "a calculated one from the Open Quantum Materials Database"}, "ground_state": {"method": "r²SCAN", "program": "dft", "energy_above_hull_meV_per_atom": 0, "magnetic_order": "ferrimagnetic"}, "notes_on_the_results": {"notes": ["The free electrons' plasma energy is 4.80 eV (4.8 across c and 4.9 along c). The mean ε₁ first rises through zero at 1.07 eV, but with an ε₂ of 32 that is too damped to count as a plasmon. The lowest zero that is sharp, or has little loss, is the plasmon at 10.52 eV.", "Up to 8 eV, the mean ε₂ of the transitions between bands has a local peak of 5.1 at 7.3 eV. It is already over 1 at 0.3 eV, the lowest energy that is looked at, so no onset is given. A clear window, in which it stays under 1 just above the plasmon, is looked for only where the plasmon lies under 5 eV.", "At 633 nm, depending on the polarisation, it reflects 53% across c and 55% along c, a contrast of 2 points.", "The absorption of a small sphere of it in water has no strong, clear peak between 0.5 and 5 eV, but rises to 38 μm² per μm³ by 5 eV. The sphere's plasmon needs ε₁ near −3.5 and a small ε₂.", "From 3.26 eV to 3.55 eV, ε₁ is negative for one polarisation and positive for another, and that is the widest of several such stretches. But to count as hyperbolic it has to be larger in size than ε₂ in both, and no such range is 0.05 eV wide. Within that stretch it comes nearest at 3.44 eV, where ε is −2.0 + 26i across c and 2.0 + 25i along c."]}, "run_times": {"this_property": ["r²SCAN single point with independent-particle optics (4 atoms, 4,312 k-points, 2,156-point k-mesh for the optics, 68 bands, k·p interpolation between the k-points, spin-polarised): 1.8 min on 4 vCPUs (AMD EPYC)."]}}